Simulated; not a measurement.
{"formula": "Ni3Co3Te2O16", "space_group": "Cm", "property": "orbital make-up of the electronic states", "method": {"name": "r²SCAN+U (U = 2.4 eV on Ni and 2.3 eV on Co), with Löwdin's projections of the states", "program": "our DFT code", "known_error": "In our tests on eleven compounds of Cr to Ni, VASP's U, which acts on other orbitals than our DFT code's, gave the d states 1 to 9 points more of the valence edge, in one made the lowest empty state another band's, and moved the d states' centre up by up to 0.4 eV and the anion's p down by up to 0.6 in the five where those were compared, while another choice of orbitals often changes a share by 10 to 60% of itself."}, "notes": ["Our DFT code projects the states on free atoms' orbitals, made orthogonal by Löwdin's method, and our own script averages over energy, so counts and shares are approximate.", "A shell's centre is the mean energy of the middle 80% of its filled states, over all its element's atoms, and its marks are the means around their 10% and 90% points. Its count includes its share of the bonds, so a formally empty shell has one too.", "What a shell has below the lowest energy that is counted, as in the 2s bands of N, O and F, is left out, so its count can be short.", "Energies are from the Fermi level, and states are counted down to −12 eV, or −17 for Te 5s. A shell may have gaps between its marks, so its centre is a mean and needn't be a level. Weight in a distant band can pull a mark far out, and the centre too.", "The U lowers the filled states of the shell that it acts on and raises the empty ones, so these figures depend on its size.", "Densities of states are of both spins, and are converged to about 5%, except beside narrow peaks and in dips. Those at the Fermi level are averaged over about 0.1 eV, so beside a steep edge they take in its tail.", "The rest of the states lies in shells that aren't named, such as most elements' outer s, or in no orbital, as between the atoms. Most metals' empty p shells aren't projected on, so their neighbours' counts and shares take in part of that weight.", "These states are calculated without spin–orbit coupling, which would split Te 5p.", "The remaining notes are on the crystal's structure and ground state.", "r²SCAN+U can choose the wrong magnetic order, or give one to a crystal that really has none."], "caution": "The crystal's structure or ground state is in some doubt; see the notes after the results.", "structure": {"cell": {"a": 9.75, "b": 5.632, "c": 8.977, "beta": 90.35}, "sites": [["Ni", "2a", 0, 0, 0], ["Ni", "4b", 0.0864, 0.2515, 0.5005], ["Co", "2a", 0.3395, 0, 0.5021], ["Co", "4b", 0.2531, 0.2532, 0.0008], ["Te", "2a", 0.5002, 0, 0.7776], ["Te", "2a", 0.8349, 0, 0.2758], ["O", "2a", 0.0044, 0, 0.3797], ["O", "2a", 0.1693, 0, 0.5976], ["O", "2a", 0.1695, 0, 0.0986], ["O", "2a", 0.3311, 0, 0.8833], ["O", "2a", 0.5047, 0, 0.401], ["O", "2a", 0.6544, 0, 0.6351], ["O", "2a", 0.6855, 0, 0.1256], ["O", "2a", 0.8342, 0, 0.8975], ["O", "4b", 0.0863, 0.244, 0.8834], ["O", "4b", 0.2537, 0.2437, 0.381], ["O", "4b", 0.4111, 0.2746, 0.1236], ["O", "4b", 0.4239, 0.2245, 0.6283]], "relaxed_in": "r²SCAN+U (U = 2.4 eV on Ni and 2.3 eV on Co)", "starting_structure": "a calculated one from the Alexandria database"}, "values": {"filled_shells": {"Ni 3d": {"electrons_per_atom": 8.0, "centre_eV": -3.91, "lower_mark_eV": -6.1, "upper_mark_eV": -1.7}, "Co 3d": {"electrons_per_atom": 7.1, "centre_eV": -2.55, "lower_mark_eV": -5.4, "upper_mark_eV": -0.8}, "Te 5s": {"electrons_per_atom": 0.7, "centre_eV": -10.52, "lower_mark_eV": -10.9, "upper_mark_eV": -6.2}, "Te 5p": {"electrons_per_atom": 1.2, "centre_eV": -6.44, "lower_mark_eV": -7.5, "upper_mark_eV": -3.1}, "O 2p": {"electrons_per_atom": 4.9, "centre_eV": -3.63, "lower_mark_eV": -6.7, "upper_mark_eV": -1.1}}, "states_at_the_fermi_level_per_eV_per_atom": 0.22, "mean_states_per_eV_per_atom_in_ranges_from_the_fermi_level": {"−1.5 to 0 eV": 0.63, "−0.3 to 0 eV": 0.21, "0 to 0.3 eV": 0.14, "0 to 1.5 eV": 0.14}, "shares_at_the_fermi_level_percent": {"O 2p": 63, "Ni 3d": 18, "Co 3d": 16, "Te 5p": 1, "the rest": 2}, "states_at_the_fermi_level_per_eV_per_atom_of_its_element": {"Ni 3d": 0.32, "Co 3d": 0.28, "Te 5s": 0.003, "Te 5p": 0.02, "O 2p": 0.21}}, "ground_state": {"method": "r²SCAN+U", "program": "our DFT code", "energy_above_hull_meV_per_atom": 133, "magnetic_order": "ferromagnetic"}, "notes_on_the_results": {"notes": ["Within 1.5 eV of the Fermi level the density of states, per eV and atom and averaged over about 0.1 eV, is highest (1.15) at −1.40 eV. Within 1.5 eV of the Fermi level it is lowest (0.057) at +0.25 eV.", "The remaining notes are on the crystal's structure and ground state.", "The electrons with a U may settle in several states, and this is the lowest that a search found in this cell.", "The crystal comes out as a metal with its U, which suits insulators: a U favours moments, and an order of charges or orbitals that would open a gap can be missed."]}, "run_times": {"this_property": ["Our DFT code, r²SCAN+U single point with density of states (24 atoms, 196 k-points, 1,568-point k-mesh for the density of states, spin-polarised): 8.9 min on 16 vCPUs (AMD EPYC)."]}}